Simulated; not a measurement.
{"formula": "C16H12Ag2N8", "space_group": "P-1", "property": "infrared spectrum", "method": {"name": "r²SCAN+rVV10, from the harmonic vibrations at Γ and the Born charges, with the response to a field in r²SCAN", "program": "dft", "known_error": "In our tests of r²SCAN on 200 measured infrared and Raman lines of 41 crystals, half of the frequencies were within 1.6% and nine in ten within 7%, soft ones worst, but no intensity was compared with a measurement."}, "notes": ["By symmetry, the optical modes are 57Ag, seen in Raman spectra alone; and 54Au, seen in infrared spectra alone.", "Only a few kinds of bond are examined in naming a mode's motion, so it may also stretch others.", "The lines are at their harmonic, transverse frequencies. Stability away from Γ wasn't calculated. Intensities are areas, averaged over directions and for a mole of the formula as it's written. A relative one has the largest as 100, and is null where symmetry forbids the line. Only the main shares of the kinetic energy are given.", "Harmonic stretches of bonds to H lie several per cent above the real ones.", "The remaining notes are on the crystal's structure and ground state.", "The gap in r²SCAN+rVV10 is typically 20 to 30% too narrow, by our tests."], "caution": "Some of these results are doubtful; see the notes after them.", "values": {"infrared_active_lines": 54, "strongest_line_cm-1": 2229, "its_intensity_km_per_mol": 1614, "total_intensity_km_per_mol": 4528, "highest_polar_longitudinal_frequency_cm-1": 3119, "lines": [{"frequency_cm-1": 37, "symmetry": "Ag", "relative_intensity": null, "raman_active": true, "kinetic_energy": "Ag 84%"}, {"frequency_cm-1": 47, "symmetry": "Ag", "relative_intensity": null, "raman_active": true, "kinetic_energy": "Ag 66%, C 19%"}, {"frequency_cm-1": 61, "symmetry": "Au", "relative_intensity": 0, "raman_active": false, "kinetic_energy": "Ag 51%, C 33%"}, {"frequency_cm-1": 67, "symmetry": "Au", "relative_intensity": 1, "raman_active": false, "kinetic_energy": "N 58%, C 31%"}, {"frequency_cm-1": 68, "symmetry": "Ag", "relative_intensity": null, "raman_active": true, "kinetic_energy": "C 69%, H 16%", "motion": "turns C₈H₁₂N₂ groups"}, {"frequency_cm-1": 79, "symmetry": "Ag", "relative_intensity": null, "raman_active": true, "kinetic_energy": "C 43%, N 28%, Ag 18%"}, {"frequency_cm-1": 81, "symmetry": "Ag", "relative_intensity": null, "raman_active": true, "kinetic_energy": "N 47%, C 29%"}, {"frequency_cm-1": 85, "symmetry": "Au", "relative_intensity": 0, "raman_active": false, "kinetic_energy": "C 36%, N 28%, Ag 23%"}, {"frequency_cm-1": 90, "symmetry": "Au", "relative_intensity": 1, "raman_active": false, "kinetic_energy": "C 49%, N 36%"}, {"frequency_cm-1": 96, "symmetry": "Ag", "relative_intensity": null, "raman_active": true, "kinetic_energy": "N 34%, C 23%, Ag 21%"}, {"frequency_cm-1": 105, "symmetry": "Ag", "relative_intensity": null, "raman_active": true, "kinetic_energy": "H 34%, N 27%, C 20%"}, {"frequency_cm-1": 110, "symmetry": "Au", "relative_intensity": 0, "raman_active": false, "kinetic_energy": "C 38%, N 33%, H 18%"}, {"frequency_cm-1": 110, "symmetry": "Ag", "relative_intensity": null, "raman_active": true, "kinetic_energy": "N 41%, C 23%, H 22%"}, {"frequency_cm-1": 120, "symmetry": "Au", "relative_intensity": 0, "raman_active": false, "kinetic_energy": "C 46%, N 36%"}, {"frequency_cm-1": 125, "symmetry": "Au", "relative_intensity": 2, "raman_active": false, "kinetic_energy": "N 38%, C 30%, Ag 21%"}, {"frequency_cm-1": 126, "symmetry": "Au", "relative_intensity": 0, "raman_active": false, "kinetic_energy": "H 78%, C 16%", "motion": "bends C₈H₁₂N₂ groups"}, {"frequency_cm-1": 127, "symmetry": "Ag", "relative_intensity": null, "raman_active": true, "kinetic_energy": "N 47%, C 39%"}, {"frequency_cm-1": 131, "symmetry": "Ag", "relative_intensity": null, "raman_active": true, "kinetic_energy": "N 48%, Ag 25%, C 21%"}, {"frequency_cm-1": 131, "symmetry": "Au", "relative_intensity": 3, "raman_active": false, "kinetic_energy": "N 61%, C 24%"}, {"frequency_cm-1": 142, "symmetry": "Ag", "relative_intensity": null, "raman_active": true, "kinetic_energy": "C 51%, N 41%", "motion": "shifts C₄N₃ groups"}, {"frequency_cm-1": 149, "symmetry": "Ag", "relative_intensity": null, "raman_active": true, "kinetic_energy": "C 48%, H 27%, N 22%"}, {"frequency_cm-1": 162, "symmetry": "Ag", "relative_intensity": null, "raman_active": true, "kinetic_energy": "C 47%, N 39%"}, {"frequency_cm-1": 164, "symmetry": "Au", "relative_intensity": 1, "raman_active": false, "kinetic_energy": "C 44%, N 35%"}, {"frequency_cm-1": 175, "symmetry": "Ag", "relative_intensity": null, "raman_active": true, "kinetic_energy": "H 80%", "motion": "bends C₈H₁₂N₂ groups"}, {"frequency_cm-1": 178, "symmetry": "Au", "relative_intensity": 3, "raman_active": false, "kinetic_energy": "N 64%, C 27%", "motion": "turns C₄N₃ groups"}, {"frequency_cm-1": 179, "symmetry": "Au", "relative_intensity": 0, "raman_active": false, "kinetic_energy": "H 73%, C 20%", "motion": "bends C₈H₁₂N₂ groups"}, {"frequency_cm-1": 189, "symmetry": "Au", "relative_intensity": 2, "raman_active": false, "kinetic_energy": "C 49%, N 42%", "motion": "bends C₄N₃ groups"}, {"frequency_cm-1": 197, "symmetry": "Ag", "relative_intensity": null, "raman_active": true, "kinetic_energy": "N 68%, C 25%", "motion": "bends C₄N₃ groups"}, {"frequency_cm-1": 214, "symmetry": "Ag", "relative_intensity": null, "raman_active": true, "kinetic_energy": "N 63%, C 28%", "motion": "bends C₄N₃ groups"}, {"frequency_cm-1": 215, "symmetry": "Au", "relative_intensity": 0, "raman_active": false, "kinetic_energy": "N 52%, C 34%", "motion": "bends C₄N₃ groups"}, {"frequency_cm-1": 218, "symmetry": "Au", "relative_intensity": 0, "raman_active": false, "kinetic_energy": "C 41%, N 32%, H 25%", "motion": "bends C₈H₁₂N₂ groups"}, {"frequency_cm-1": 225, "symmetry": "Au", "relative_intensity": 0, "raman_active": false, "kinetic_energy": "N 63%, C 31%", "motion": "bends C₄N₃ groups"}, {"frequency_cm-1": 231, "symmetry": "Ag", "relative_intensity": null, "raman_active": true, "kinetic_energy": "N 66%, C 28%", "motion": "bends C₄N₃ groups"}, {"frequency_cm-1": 305, "symmetry": "Ag", "relative_intensity": null, "raman_active": true, "kinetic_energy": "N 55%, C 28%, H 16%", "motion": "bends C₈H₁₂N₂ groups"}, {"frequency_cm-1": 349, "symmetry": "Au", "relative_intensity": 0, "raman_active": false, "kinetic_energy": "C 56%, H 33%", "motion": "bends C₈H₁₂N₂ groups"}, {"frequency_cm-1": 353, "symmetry": "Ag", "relative_intensity": null, "raman_active": true, "kinetic_energy": "C 61%, H 38%", "motion": "bends C₈H₁₂N₂ groups"}, {"frequency_cm-1": 368, "symmetry": "Au", "relative_intensity": 0, "raman_active": false, "kinetic_energy": "C 61%, H 38%", "motion": "bends C₈H₁₂N₂ groups"}, {"frequency_cm-1": 390, "symmetry": "Ag", "relative_intensity": null, "raman_active": true, "kinetic_energy": "C 73%, H 26%", "motion": "bends C₈H₁₂N₂ groups"}, {"frequency_cm-1": 404, "symmetry": "Au", "relative_intensity": 0, "raman_active": false, "kinetic_energy": "C 78%, N 22%", "motion": "bends C₄N₃ groups"}, {"frequency_cm-1": 408, "symmetry": "Ag", "relative_intensity": null, "raman_active": true, "kinetic_energy": "C 78%, N 22%", "motion": "bends C₄N₃ groups"}, {"frequency_cm-1": 467, "symmetry": "Au", "relative_intensity": 0, "raman_active": false, "kinetic_energy": "C 80%, N 20%", "motion": "bends C₄N₃ groups"}, {"frequency_cm-1": 475, "symmetry": "Ag", "relative_intensity": null, "raman_active": true, "kinetic_energy": "C 81%, N 19%", "motion": "bends C₄N₃ groups"}, {"frequency_cm-1": 479, "symmetry": "Au", "relative_intensity": 0, "raman_active": false, "kinetic_energy": "C 79%, N 21%", "motion": "bends C₄N₃ groups"}, {"frequency_cm-1": 482, "symmetry": "Ag", "relative_intensity": null, "raman_active": true, "kinetic_energy": "C 81%, N 19%", "motion": "bends C₄N₃ groups"}, {"frequency_cm-1": 493, "symmetry": "Au", "relative_intensity": 1, "raman_active": false, "kinetic_energy": "N 57%, C 36%", "motion": "bends C₈H₁₂N₂ groups"}, {"frequency_cm-1": 494, "symmetry": "Ag", "relative_intensity": null, "raman_active": true, "kinetic_energy": "C 82%", "motion": "bends C₈H₁₂N₂ groups"}, {"frequency_cm-1": 555, "symmetry": "Ag", "relative_intensity": null, "raman_active": true, "kinetic_energy": "C 77%", "motion": "bends C₈H₁₂N₂ groups"}, {"frequency_cm-1": 562, "symmetry": "Ag", "relative_intensity": null, "raman_active": true, "kinetic_energy": "C 46%, H 33%, N 21%", "motion": "bends C₈H₁₂N₂ groups"}, {"frequency_cm-1": 571, "symmetry": "Au", "relative_intensity": 6, "raman_active": false, "kinetic_energy": "C 92%", "motion": "bends C₄N₃ groups"}, {"frequency_cm-1": 574, "symmetry": "Ag", "relative_intensity": null, "raman_active": true, "kinetic_energy": "C 92%", "motion": "bends C₄N₃ groups"}, {"frequency_cm-1": 608, "symmetry": "Au", "relative_intensity": 0, "raman_active": false, "kinetic_energy": "C 72%, H 28%", "motion": "bends C₈H₁₂N₂ groups"}, {"frequency_cm-1": 616, "symmetry": "Ag", "relative_intensity": null, "raman_active": true, "kinetic_energy": "C 82%, N 18%", "motion": "bends C₄N₃ groups"}, {"frequency_cm-1": 618, "symmetry": "Au", "relative_intensity": 0, "raman_active": false, "kinetic_energy": "C 82%, N 17%", "motion": "bends C₄N₃ groups"}, {"frequency_cm-1": 626, "symmetry": "Au", "relative_intensity": 0, "raman_active": false, "kinetic_energy": "C 85%, N 15%", "motion": "bends C₄N₃ groups"}, {"frequency_cm-1": 627, "symmetry": "Ag", "relative_intensity": null, "raman_active": true, "kinetic_energy": "C 85%, N 15%", "motion": "bends C₄N₃ groups"}, {"frequency_cm-1": 689, "symmetry": "Au", "relative_intensity": 0, "raman_active": false, "kinetic_energy": "N 62%, C 38%", "motion": "stretches C–C symmetrically"}, {"frequency_cm-1": 690, "symmetry": "Ag", "relative_intensity": null, "raman_active": true, "kinetic_energy": "N 62%, C 38%", "motion": "stretches C–C symmetrically"}, {"frequency_cm-1": 700, "symmetry": "Au", "relative_intensity": 0, "raman_active": false, "kinetic_energy": "C 64%, H 19%, N 17%", "motion": "bends C₈H₁₂N₂ groups"}, {"frequency_cm-1": 759, "symmetry": "Ag", "relative_intensity": null, "raman_active": true, "kinetic_energy": "C 49%, N 33%, H 18%", "motion": "bends C₈H₁₂N₂ groups"}, {"frequency_cm-1": 771, "symmetry": "Ag", "relative_intensity": null, "raman_active": true, "kinetic_energy": "N 64%, C 29%", "motion": "stretches Ag–N"}, {"frequency_cm-1": 844, "symmetry": "Au", "relative_intensity": 2, "raman_active": false, "kinetic_energy": "C 55%, H 27%, N 18%", "motion": "stretches C–C symmetrically"}, {"frequency_cm-1": 996, "symmetry": "Au", "relative_intensity": 1, "raman_active": false, "kinetic_energy": "H 61%, C 20%, N 19%", "motion": "bends C₈H₁₂N₂ groups"}, {"frequency_cm-1": 1004, "symmetry": "Ag", "relative_intensity": null, "raman_active": true, "kinetic_energy": "H 75%, C 23%", "motion": "bends C₈H₁₂N₂ groups"}, {"frequency_cm-1": 1012, "symmetry": "Au", "relative_intensity": 3, "raman_active": false, "kinetic_energy": "H 68%, C 29%", "motion": "bends C₈H₁₂N₂ groups"}, {"frequency_cm-1": 1019, "symmetry": "Au", "relative_intensity": 6, "raman_active": false, "kinetic_energy": "H 54%, C 31%", "motion": "bends C₈H₁₂N₂ groups"}, {"frequency_cm-1": 1028, "symmetry": "Ag", "relative_intensity": null, "raman_active": true, "kinetic_energy": "H 66%, C 34%", "motion": "bends C₈H₁₂N₂ groups"}, {"frequency_cm-1": 1052, "symmetry": "Ag", "relative_intensity": null, "raman_active": true, "kinetic_energy": "H 56%, C 43%", "motion": "bends C₈H₁₂N₂ groups"}, {"frequency_cm-1": 1061, "symmetry": "Au", "relative_intensity": 0, "raman_active": false, "kinetic_energy": "H 56%, C 43%", "motion": "bends C₈H₁₂N₂ groups"}, {"frequency_cm-1": 1065, "symmetry": "Ag", "relative_intensity": null, "raman_active": true, "kinetic_energy": "H 49%, C 32%, N 19%", "motion": "bends C₈H₁₂N₂ groups"}, {"frequency_cm-1": 1141, "symmetry": "Ag", "relative_intensity": null, "raman_active": true, "kinetic_energy": "C 74%, H 23%", "motion": "stretches C–C"}, {"frequency_cm-1": 1250, "symmetry": "Au", "relative_intensity": 1, "raman_active": false, "kinetic_energy": "C 56%, N 27%, H 17%"}, {"frequency_cm-1": 1259, "symmetry": "Au", "relative_intensity": 5, "raman_active": false, "kinetic_energy": "C 80%, N 20%", "motion": "stretches C–C antisymmetrically"}, {"frequency_cm-1": 1261, "symmetry": "Ag", "relative_intensity": null, "raman_active": true, "kinetic_energy": "C 80%, N 20%", "motion": "stretches C–C antisymmetrically"}, {"frequency_cm-1": 1268, "symmetry": "Au", "relative_intensity": 2, "raman_active": false, "kinetic_energy": "C 63%, N 27%", "motion": "stretches C–N antisymmetrically"}, {"frequency_cm-1": 1275, "symmetry": "Au", "relative_intensity": 4, "raman_active": false, "kinetic_energy": "C 80%, N 20%", "motion": "stretches C–C antisymmetrically"}, {"frequency_cm-1": 1275, "symmetry": "Ag", "relative_intensity": null, "raman_active": true, "kinetic_energy": "C 80%, N 20%", "motion": "stretches C–C antisymmetrically"}, {"frequency_cm-1": 1318, "symmetry": "Ag", "relative_intensity": null, "raman_active": true, "kinetic_energy": "C 80%"}, {"frequency_cm-1": 1378, "symmetry": "Au", "relative_intensity": 1, "raman_active": false, "kinetic_energy": "H 70%, C 27%", "motion": "bends C₈H₁₂N₂ groups"}, {"frequency_cm-1": 1391, "symmetry": "Au", "relative_intensity": 2, "raman_active": false, "kinetic_energy": "H 80%, C 17%", "motion": "bends C₈H₁₂N₂ groups"}, {"frequency_cm-1": 1392, "symmetry": "Ag", "relative_intensity": null, "raman_active": true, "kinetic_energy": "H 77%, C 23%", "motion": "bends C₈H₁₂N₂ groups"}, {"frequency_cm-1": 1404, "symmetry": "Ag", "relative_intensity": null, "raman_active": true, "kinetic_energy": "H 80%, C 20%", "motion": "bends C₈H₁₂N₂ groups"}, {"frequency_cm-1": 1415, "symmetry": "Au", "relative_intensity": 0, "raman_active": false, "kinetic_energy": "H 51%, C 48%", "motion": "bends C₈H₁₂N₂ groups"}, {"frequency_cm-1": 1426, "symmetry": "Au", "relative_intensity": 10, "raman_active": false, "kinetic_energy": "C 52%, H 37%"}, {"frequency_cm-1": 1436, "symmetry": "Ag", "relative_intensity": null, "raman_active": true, "kinetic_energy": "H 91%", "motion": "bends C₈H₁₂N₂ groups"}, {"frequency_cm-1": 1444, "symmetry": "Ag", "relative_intensity": null, "raman_active": true, "kinetic_energy": "H 91%", "motion": "bends C₈H₁₂N₂ groups"}, {"frequency_cm-1": 1457, "symmetry": "Ag", "relative_intensity": null, "raman_active": true, "kinetic_energy": "H 96%", "motion": "bends C₈H₁₂N₂ groups"}, {"frequency_cm-1": 1458, "symmetry": "Au", "relative_intensity": 6, "raman_active": false, "kinetic_energy": "H 84%", "motion": "bends C₈H₁₂N₂ groups"}, {"frequency_cm-1": 1469, "symmetry": "Au", "relative_intensity": 14, "raman_active": false, "kinetic_energy": "H 76%, C 21%", "motion": "bends C₈H₁₂N₂ groups"}, {"frequency_cm-1": 1478, "symmetry": "Ag", "relative_intensity": null, "raman_active": true, "kinetic_energy": "H 92%", "motion": "bends C₈H₁₂N₂ groups"}, {"frequency_cm-1": 1479, "symmetry": "Au", "relative_intensity": 0, "raman_active": false, "kinetic_energy": "H 89%", "motion": "bends C₈H₁₂N₂ groups"}, {"frequency_cm-1": 1484, "symmetry": "Au", "relative_intensity": 1, "raman_active": false, "kinetic_energy": "H 60%, C 38%", "motion": "bends C₈H₁₂N₂ groups"}, {"frequency_cm-1": 1565, "symmetry": "Ag", "relative_intensity": null, "raman_active": true, "kinetic_energy": "C 55%, N 39%", "motion": "stretches C–N antisymmetrically"}, {"frequency_cm-1": 1596, "symmetry": "Ag", "relative_intensity": null, "raman_active": true, "kinetic_energy": "C 85%"}, {"frequency_cm-1": 2213, "symmetry": "Ag", "relative_intensity": null, "raman_active": true, "kinetic_energy": "C 65%, N 35%", "motion": "stretches C–N"}, {"frequency_cm-1": 2217, "symmetry": "Au", "relative_intensity": 88, "raman_active": false, "kinetic_energy": "C 65%, N 35%", "motion": "stretches C–N"}, {"frequency_cm-1": 2229, "symmetry": "Au", "relative_intensity": 100, "raman_active": false, "kinetic_energy": "C 64%, N 36%", "motion": "stretches C–N"}, {"frequency_cm-1": 2233, "symmetry": "Ag", "relative_intensity": null, "raman_active": true, "kinetic_energy": "C 64%, N 36%", "motion": "stretches C–N"}, {"frequency_cm-1": 2284, "symmetry": "Ag", "relative_intensity": null, "raman_active": true, "kinetic_energy": "C 64%, N 36%", "motion": "stretches C–N"}, {"frequency_cm-1": 2285, "symmetry": "Au", "relative_intensity": 2, "raman_active": false, "kinetic_energy": "C 64%, N 36%", "motion": "stretches C–N"}, {"frequency_cm-1": 3002, "symmetry": "Au", "relative_intensity": 1, "raman_active": false, "kinetic_energy": "H 96%", "motion": "stretches C–H"}, {"frequency_cm-1": 3003, "symmetry": "Ag", "relative_intensity": null, "raman_active": true, "kinetic_energy": "H 96%", "motion": "stretches C–H"}, {"frequency_cm-1": 3018, "symmetry": "Ag", "relative_intensity": null, "raman_active": true, "kinetic_energy": "H 97%", "motion": "stretches C–H symmetrically"}, {"frequency_cm-1": 3019, "symmetry": "Au", "relative_intensity": 0, "raman_active": false, "kinetic_energy": "H 97%", "motion": "stretches C–H symmetrically"}, {"frequency_cm-1": 3076, "symmetry": "Ag", "relative_intensity": null, "raman_active": true, "kinetic_energy": "H 92%", "motion": "stretches C–H antisymmetrically"}, {"frequency_cm-1": 3077, "symmetry": "Au", "relative_intensity": 1, "raman_active": false, "kinetic_energy": "H 92%", "motion": "stretches C–H antisymmetrically"}, {"frequency_cm-1": 3084, "symmetry": "Ag", "relative_intensity": null, "raman_active": true, "kinetic_energy": "H 91%", "motion": "stretches C–H antisymmetrically"}, {"frequency_cm-1": 3084, "symmetry": "Au", "relative_intensity": 0, "raman_active": false, "kinetic_energy": "H 91%", "motion": "stretches C–H antisymmetrically"}, {"frequency_cm-1": 3116, "symmetry": "Ag", "relative_intensity": null, "raman_active": true, "kinetic_energy": "H 91%", "motion": "stretches C–H antisymmetrically"}, {"frequency_cm-1": 3116, "symmetry": "Au", "relative_intensity": 0, "raman_active": false, "kinetic_energy": "H 91%", "motion": "stretches C–H antisymmetrically"}, {"frequency_cm-1": 3118, "symmetry": "Ag", "relative_intensity": null, "raman_active": true, "kinetic_energy": "H 91%", "motion": "stretches C–H antisymmetrically"}, {"frequency_cm-1": 3119, "symmetry": "Au", "relative_intensity": 0, "raman_active": false, "kinetic_energy": "H 91%", "motion": "stretches C–H antisymmetrically"}]}, "structure": {"cell": {"a": 7.077, "b": 8.074, "c": 8.192, "alpha": 88.59, "beta": 71.57, "gamma": 72.58}, "sites": [["Ag", "2i", 0.0347, 0.3822, 0.2099], ["C", "2i", 0.1969, 0.8168, 0.4811], ["C", "2i", 0.2298, 0.9724, 0.0146], ["C", "2i", 0.2762, 0.6655, 0.0066], ["C", "2i", 0.3437, 0.805, 0.9361], ["C", "2i", 0.3556, 0.6498, 0.4893], ["C", "2i", 0.3613, 0.2597, 0.7294], ["C", "2i", 0.434, 0.3876, 0.6122], ["C", "2i", 0.4814, 0.2183, 0.2117], ["N", "2i", 0.1338, 0.1115, 0.0794], ["N", "2i", 0.2147, 0.5534, 0.0705], ["N", "2i", 0.2934, 0.5376, 0.6007], ["N", "2i", 0.335, 0.2348, 0.3336], ["H", "2i", 0.0402, 0.803, 0.5249], ["H", "2i", 0.1986, 0.92, 0.5646], ["H", "2i", 0.1909, 0.2992, 0.7783], ["H", "2i", 0.2287, 0.8607, 0.351], ["H", "2i", 0.4183, 0.2487, 0.8399], ["H", "2i", 0.4193, 0.1307, 0.661]], "relaxed_in": "r²SCAN+rVV10", "starting_structure": "a measured one from the Crystallography Open Database"}, "ground_state": {"method": "r²SCAN+rVV10", "program": "dft", "energy_above_hull_meV_per_atom": 315, "magnetic_order": "none"}, "notes_on_the_results": {"notes": ["The second strongest line, at 2217 cm⁻¹, is 88% as strong as the strongest, so a small error could make them change places.", "The Born charges, as means over directions and each element's atoms, are 1.01 for Ag, 0.18 for C, −0.69 for N and 0.04 for H. A line's dipole needn't follow from the mean Born charges, since their principal values run from 0.77 to 1.30 for Ag, from −1.19 to 2.03 for C and from −1.44 to −0.13 for N.", "The remaining notes are on the crystal's structure and ground state.", "Its volume ends 8% smaller and its cell's c ends 6% shorter than in the measured structure from which it began. The calculation leaves out thermal and zero-point expansion."]}, "run_times": {"this_property": ["r²SCAN+rVV10 finite-difference Γ-point phonons with their ground state (38 atoms, 36 k-points): 15 min on 16 vCPUs (Intel Xeon).", "r²SCAN DFPT permittivity and Born charges with their ground state (38 atoms, 36 k-points, further k-points of its own for the field's response): 25 s on 16 vCPUs (Intel Xeon).", "Together these used 4.1 vCPU-hours."]}}